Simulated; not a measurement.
{"formula": "Ba8Pd2As", "space_group": "P-1", "property": "one free layer's structure and bands, and the energy to peel it off the crystal", "method": {"name": "r²SCAN+rVV10", "program": "dft", "known_error": "Layers with moments or a Hubbard U are all but untested against measurement, and in our tests of r²SCAN+rVV10 on others its exfoliation energies lay within the wide scatter of measurements for three crystals and 35% under the one measurement for a fourth, and of gapless layers only graphene has been compared, whose work function it put 0.3 eV too low."}, "notes": ["The layer is polar, so its work functions are for its lower face and then its upper one, by the heights in its structure.", "The layer's values leave out spin–orbit coupling.", "r²SCAN can give a metal moments that the real one lacks, so the layer's may be false, and so may the bands that it has with them.", "The crystal's spins or orbitals distort it. The bulk structure given here averages that out, but the layer keeps it, and its strain and contacts are counted from the distorted crystal.", "The layer was relaxed with about 14 Å of vacuum between its images, keeping its symmetry, and wasn't tested for distortions or unstable vibrations. Its cell is converged to about 0.3% by its stress, with any steps made between relaxations in fixed cells.", "The space group and the ground state are the bulk crystal's, as are the sizes of the errors in the later notes, though their warnings about the method hold for the layer too.", "The remaining notes are on the crystal's structure and ground state.", "r²SCAN+rVV10 can give a metal moments that are too large, or that the real one lacks, and can choose the wrong order."], "caution": "Some of these results are doubtful; see the notes after them.", "values": {"exfoliation_energy_meV_per_Å2": 50.4, "exfoliation_energy_meV_per_atom": 289, "layer_band_gap_eV": 0.0, "layer_states_at_fermi_level_per_eV_per_atom": 0.67, "layer_work_function_eV": [2.94, 2.88], "layer_step_in_vacuum_level_eV": 0.06, "layer_magnetic_order": "ferromagnetic", "layer_net_moment_μB_per_formula_unit": 2.62, "layer_thickness_between_outermost_nuclei_Å": 3.64, "layer_strain_when_freed_percent": {"least": -1.1, "greatest": -0.5}, "layer_spacing_in_the_crystal_Å": 7.6, "shortest_contact_between_layers_Å": 4.75}, "structure": {"free_layer": {"layer_group_in_its_standard_setting": "p112", "cell": {"a": 7.865, "b": 8.81, "gamma": 116.27}, "columns": ["element", "x", "y", "height_Å"], "atoms": [["Ba", 0.3827, 0.7543, -1.818], ["Ba", 0.6173, 0.2457, -1.818], ["Ba", 0.1294, 0.2463, -1.816], ["Ba", 0.8706, 0.7537, -1.816], ["Ba", 0.3808, 0.7576, 1.815], ["Ba", 0.6192, 0.2424, 1.815], ["Ba", 0.1253, 0.2429, 1.818], ["Ba", 0.8747, 0.7571, 1.818], ["Pd", 0.2407, 0.9833, -0.014], ["Pd", 0.7593, 0.0167, -0.014], ["As", 0.5, 0.5, 0.064]], "relaxed_in": "r²SCAN+rVV10"}, "bulk_crystal": {"cell": {"a": 7.905, "b": 8.128, "c": 8.89, "alpha": 96.23, "beta": 116.06, "gamma": 104.73}, "sites": [["Ba", "2i", 0.0272, 0.7611, 0.6866], ["Ba", "2i", 0.2066, 0.2476, 0.8063], ["Ba", "2i", 0.2807, 0.7596, 0.1926], ["Ba", "2i", 0.4621, 0.2432, 0.316], ["Pd", "2i", 0.2595, 0.001, 0.5184], ["As", "1a", 0, 0, 0]], "relaxed_in": "r²SCAN+rVV10", "starting_structure": "a calculated one from the Alexandria database"}}, "ground_state": {"method": "r²SCAN+rVV10", "program": "dft", "energy_above_hull_meV_per_atom": 56, "magnetic_order": "ferromagnetic"}, "notes_on_the_results": {"notes": ["Those differ slightly, which adds to the error of any difference between the runs, and can by itself fail a check.", "The crystal's own moments died in the free layer, whose moments come from a start with parallel spins.", "The shortest contact between the crystal's layers is Ba–Ba, which may be partly a chemical bond, unlike those in the van der Waals crystals of our tests.", "The remaining notes are on the crystal's structure and ground state.", "A distortion to a lower symmetry shifts atoms by up to 0.02 Å, which is averaged out in the structure that is given."]}, "run_times": {"this_property": ["r²SCAN+rVV10 single point, 7 runs (11 atoms, 441 k-points, spin-polarised): 3.7 to 13 min each on 16 vCPUs, summing to 47 min.", "r²SCAN+rVV10 single point, 5 runs (11 atoms, 49 k-points, spin-polarised, cell with vacuum): 13 to 33 min each on 16 vCPUs (Intel Xeon), summing to 2.1 h.", "r²SCAN+rVV10 relaxation in a fixed cell, 3 runs (11 atoms, 49 k-points, spin-polarised, cell with vacuum): from 18 min to 42 min (both of those: 8 steps) on 16 vCPUs, summing to 1.7 h.", "r²SCAN+rVV10 relaxation in a fixed cell, 12 runs (11 atoms, 49 k-points, spin-polarised, cell with vacuum): from 10 min (3 steps) to 35 min (4 steps) on 32 vCPUs (Intel Xeon), summing to 3.9 h.", "r²SCAN+rVV10 relaxation in a fixed cell, with its SCF unconverged, 6 runs (11 atoms, 49 k-points, spin-polarised, cell with vacuum): 6.3 to 19 min each on 16 vCPUs, summing to 72 min.", "r²SCAN+rVV10 single point with band energies, 3 runs (11 atoms, 49 k-points, bands at 108 k-points, spin-polarised, cell with vacuum): 16 to 27 min each on 16 vCPUs, summing to 66 min.", "r²SCAN+rVV10 single point with band energies (11 atoms, 49 k-points, bands at 108 k-points, spin-polarised, cell with vacuum): 9.1 min on 32 vCPUs (Intel Xeon).", "Together these used 238 vCPU-hours."]}}